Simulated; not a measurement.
{"formula": "InSn4", "space_group": "Immm", "property": "Bader charges", "method": {"name": "r²SCAN, with Bader's analysis of the density", "program": "our DFT code", "known_error": "In our tests on over 100 crystals, our DFT code's and VASP's mean charges of an element differed by 0.01 e in the median, and by about 0.3 e at most, in perchlorates, where our DFT code's match a calculation with all the electrons."}, "notes": ["A Bader charge is not an oxidation state: in a salt it's usually smaller, and in an alloy it also counts how the atoms share the space.", "Our own script averages the atoms' charges, and gives any maximum of the density on a bond between two like atoms of a non-metal or metalloid to those atoms.", "Electrons between the atoms, as in an electride, count as an atom's unless the density has a maximum there.", "The values leave out spin–orbit coupling.", "The remaining notes are on the crystal's structure and ground state.", "r²SCAN puts grey tin, the reference for Sn, about 0.1 eV per atom too far below white tin, the metal (against the real difference in Mehl et al., arXiv:2010.07168). So a metal's formation energy can be about 0.1 eV too high for each Sn atom, as our fit to measured intermetallics also finds, with a wide scatter. That changes its energy above the hull only where elemental Sn is a competing phase."], "values": {"mean_charges_e": {"In": 0.11, "Sn": -0.03}, "mean_basin_volumes_Å3": {"In": 25.9, "Sn": 27.6}}, "structure": {"cell": {"a": 3.26, "b": 5.099, "c": 16.404}, "sites": [["In", "2a", 0, 0, 0], ["Sn", "4i", 0, 0, 0.1971], ["Sn", "4i", 0, 0, 0.3952]], "relaxed_in": "r²SCAN", "starting_structure": "a calculated one from the Alexandria database"}, "ground_state": {"method": "r²SCAN", "program": "our DFT code", "energy_above_hull_meV_per_atom": 193, "magnetic_order": "none"}, "notes_on_the_results": {"notes": ["The remaining notes are on the crystal's structure and ground state.", "Another structure of this formula, one from the Materials Project in space group Cmmm, lies 87 meV per atom below the crystal."]}, "run_times": {"this_property": ["Our DFT code, r²SCAN single point with Bader charges (5 atoms, 768 k-points): 21 s on 4 vCPUs (AMD EPYC)."]}}